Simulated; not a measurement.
{"formula": "MgGe2O5", "space_group": "P-1", "property": "point defect", "of": {"defect": "Sb on Ge's site", "site": ["Ge", "1b", 0, 0, 0.5]}, "method": {"name": "HSE06 supercell at one k-point, with the atoms held where r²SCAN left them after a search in PBEsol, and corrected for its size", "program": "VASP 6.6.1, with our DFT code for the band gap and the permittivities, and pydefect 0.10.1 for the correction"}, "notes": ["Only the nearest neighbours are listed, so longer bonds may be left out.", "The remaining notes are on the crystal's structure and ground state.", "The gap in r²SCAN is typically 20 to 30% too narrow, by our tests."], "caution": "Some of these results are doubtful; see the notes after them.", "values": {"host_band_gap_eV": 4.66, "stable_charges": null, "transition_levels": [{"charges": "+1/-1", "above_valence_band_eV": null, "below_conduction_band_eV": null}]}, "structure": {"cell": {"a": 5.081, "b": 5.491, "c": 6.727, "alpha": 105.87, "beta": 97.64, "gamma": 111.55}, "sites": [["Mg", "2i", 0.3628, 0.7321, 0.2604], ["Ge", "1a", 0, 0, 0], ["Ge", "1b", 0, 0, 0.5], ["Ge", "2i", 0.3083, 0.678, 0.7593], ["O", "2i", 0.0087, 0.356, 0.1507], ["O", "2i", 0.1215, 0.9542, 0.2504], ["O", "2i", 0.2847, 0.8559, 0.5776], ["O", "2i", 0.3122, 0.359, 0.6218], ["O", "2i", 0.408, 0.1965, 0.0045]], "relaxed_in": "r²SCAN", "starting_structure": "a guess, made by putting other elements into another crystal's structure, and relaxing or resizing it with learned potentials"}, "ground_state": {"method": "r²SCAN", "program": "our DFT code", "energy_above_hull_meV_per_atom": 33, "magnetic_order": "none"}, "notes_on_the_results": {"notes": ["Charges from +1 to −1 were calculated, in a supercell of 80 atoms whose images lie 9.6 Å apart. There, at one mean-value k-point, away from Γ, VASP relaxed 13 defect structures with PBEsol, and then, with r²SCAN, the best at each charge that the defect held. A relaxation stops, often at its first step in the second functional, once it is predicted to gain under 4 meV more in the first or 8 meV in the second, and that gain is counted. One that runs out of steps may have up to 50 meV left. The size correction (after Kumagai and Oba) uses a static permittivity of 10.5 to 12.9 by axis. Of three sites it is on the one that is lowest at a charge of +1, by 0.01 and 0.51 eV in PBEsol. Its other charges were started only there, and on another site its levels may differ.", "VASP then ran HSE06 on four of the defect's structures and on the perfect cell, with the atoms held. Those are the states that were stable in r²SCAN or might become so, and the hybrid hasn't tested any other charge. The valence-band top is the perfect cell's highest level, moved by r²SCAN's step from its k-point to the true top, and the gap of 4.7 eV is HSE06's by our DFT code.", "As the Fermi level rises through the gap, the defect's charge seems to go from +1 to −1. (+1/−1) isn't settled: at a charge of 0, the study in r²SCAN, with self-interaction taken out, traps its electron, and the hybrid binds it less than that study does, and by under 0.6 eV if at all, on a structure from that study. Whatever that state's energy, the charges +1 and −1 cross 4.16 eV above the valence-band top and 0.50 eV below the conduction-band bottom, so the donor level is at least that deep. The charge of −1 may not be stable at all, since the state at a charge of 0 may lie lower.", "Counting from the valence-band top, the study from r²SCAN's energies, in the same gap, has (+1/0) at 4.02 eV; (0/−1) unsettled at 4.27 eV. That study's energy at a charge of 0 isn't plain r²SCAN's, whose self-interaction tends to spread a carrier. The trapped electron's energy is taken from its orbital, as calculated in the same structure without that carrier. Not all of that study's levels are settled.", "At a charge of +1, it has 6 O at 1.94 to 2.01 Å, where Ge had 6 O at 1.85 to 1.96 Å. At a charge of −1, it has 6 O at 2.04 to 2.41 Å, where Ge had 6 O at 1.85 to 1.96 Å, and one O atom has moved 0.7 Å away from the defect's site.", "With self-interaction taken out, the study in r²SCAN traps an electron 0.64 eV from the conduction-band bottom, at a charge of 0. Methods can differ by half an eV or more on such a carrier, even on one structure.", "These further numbers aren't settled. A state at a charge of 0 isn't counted, since a carrier is bound less than in r²SCAN with its self-interaction taken out. If it is counted, then by HSE06's own states, at +1, 0 and −1, the metastable (+1/0) lies 0.13 eV below the conduction-band bottom.", "HSE06 often makes so wide a gap too narrow, by a few tenths of an eV or, in the widest, by over 2 eV, so levels may lie further from one edge or both than is given, and one just inside the true gap may be missed.", "The remaining notes are on the crystal's structure and ground state.", "Learned potentials relaxed some other structures of this formula and put them higher, and DFT didn't calculate them, so one may still be lower."], "on_the_method": {"known_error": "Twenty donors' levels were 0.13 eV from measured ones on average, but the eight deeper than 0.1 eV were 0.3 off and the worst 1.2."}}, "run_times": {"this_property": ["Our DFT code, r²SCAN single point (16 atoms, 60 k-points): 7 s on 4 vCPUs (AMD EPYC).", "Our DFT code, HSE06 single point with band energies (16 atoms, 48 k-points, bands at 1 k-point): 63 s on 16 vCPUs (AMD EPYC).", "Our DFT code, r²SCAN single point with band energies (16 atoms, 120 k-points, bands at 4 k-points): 7 s on 16 vCPUs (AMD EPYC).", "Our DFT code, r²SCAN DFPT Γ-point phonons, permittivity and Born charges with their ground state (16 atoms, 60 k-points, further k-points of its own for the field's response): 37 s on 16 vCPUs (AMD EPYC).", "pydefect, finite-size charge corrections, 20 runs: 2 to 3 s each on 4 vCPUs (AMD EPYC), summing to 45 s.", "Its runs, timed or not, include those on the perfect crystal, and the semilocal search for the defect's structures."]}}